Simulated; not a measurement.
{"formula": "Nb", "space_group": "Im-3m", "property": "the elastic constants, and the bulk, shear and Young's moduli", "method": {"name": "small strains, starting from the crystal as relaxed in r²SCAN", "program": "VASP 6.6.1", "run_in": "r²SCAN", "as_run": ["VASP strained the relaxed crystal, in r²SCAN."], "in_general": "The cell is strained slightly along each independent direction, its atoms are relaxed, and the elastic constants are read from the stresses, in the ground state's own method and magnetic order. The moduli are Hill's means for a dense polycrystal at 0 K. They say how a perfect crystal gives at first, and nothing of when it yields or breaks. Our DFT code, VASP or ABINIT gives the forces and stresses, and our own scripts fit the constants to them. Outside our DFT code they also relax the atoms, and they correct VASP's stress for its cutoff."}, "notes": ["VASP strained the relaxed crystal, in r²SCAN."], "caution": "Some of these results are doubtful; see the notes after them.", "values": {"bulk_modulus_in_GPa": 176, "shear_modulus_in_GPa": 23, "Young's_modulus_in_GPa": 65}, "structure": {"cell": {"a": 3.304}, "sites": [["Nb", "2a", 0, 0, 0]], "relaxed_in": "r²SCAN", "starting_structure": "a measured one from the Crystallography Open Database"}, "notes_on_the_results": {"notes": ["Elastic constants in GPa (atoms relaxed under strains of about 2%): C₁₁ = 251, C₁₂ = 139, C₄₄ = 11.0.", "A polycrystal, by Hill's mean: bulk modulus 176 GPa, shear modulus 22.6 GPa, Young's modulus 65.0 GPa, Poisson's ratio 0.44. The crystal is so anisotropic that the mean is only a rough guide, since Reuss's and Voigt's bounds put the shear modulus between 16.2 and 29.0 GPa."]}, "run_times": {"this_calculation": ["The learned potential PET-OMat, finite-difference Hessian to precondition DFT's relaxation, 2 runs (1 atom): 1 s each on 4 vCPUs (AMD EPYC).", "VASP, r²SCAN relaxation in a fixed cell for the elastic constants, 2 runs (1 atom, 28×28×28 k-mesh, 1 step): 2.5 min each on 16 vCPUs.", "Together these used 80 vCPU-minutes."]}}